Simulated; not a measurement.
{"material": "MoSeTe on PdSe₂", "family": "stacked monolayers of transition-metal dichalcogenides", "design": {"first": "PdSe2", "second": "MoSeTe"}, "what": "The band offsets of one monolayer on another. The barrier for an electron is the second sheet's conduction edge less the first's, and for a hole the first's valence edge less the second's. Where a sheet's two faces are of different elements, the one named last faces the other sheet. A polar sheet's free structure may be given either way up. No sheet's stability was tested. Structures are Cartesian, in Å.", "method": "Each free sheet is relaxed in r²SCAN+rVV10 within its structure type, after a rough relaxation in PBEsol. Its band edges against the vacuum are HSE06's, with r²SCAN's shift by spin–orbit coupling. A slightly strained common cell, relaxed in r²SCAN+rVV10, adds the dipole that joining makes. It stands for a twisted or incommensurate stack, on which the spacing and binding depend. The sheets' mixing of states and screening of each other are left out, as are excitons, and an alloy is one ordered cell. All is in VASP, without spin polarisation.", "check_against_measurements": {"summary": "Five measured barriers for electrons, all between dichalcogenides of Mo, W or Pt, were missed by 0.07 eV on average, and the difference between two that share a sheet by 0.13 eV, against 0.29 for predicting no change. Three are differences of excitons' energies that neglect their binding, so are probably too small (Baranowski 2017, Catanzaro 2023, Zhao 2024), one is converted from a valence offset (Li 2021, with Goryca 2019's gaps), and the only one from tunnelling spectra was missed by 0.26 eV (Zhang 2025). No polar sheet, no sheet of Zr, Hf or Pd, and no gap or binding energy was checked.", "properties": {"barrier for electrons": {"bar": "missed, with only five measured junctions and four independent changes, where it asks for six of each (their error in a change was 0.13 eV, against 0.29 for predicting none)", "least_change_taken_as_resolved": "0.3 eV"}}, "failed": {"barrier for holes": "an error in a change of 1.12 eV, against a bar of 0.35 and 1.07 for predicting no change, mostly through three doubtful measurements among nine"}}, "caution": "Some of these results are doubtful; see the notes after them.", "first": {"name": "PdSe2", "formula": "PdSe2", "structure_type": "pentagons, like PdSe₂", "edges_against_the_facing_vacuum_eV": {"r2SCAN": {"valence": -5.602, "conduction": -3.962}, "HSE06": {"valence": -6.01, "conduction": -3.734}, "HSE06_with_spin_orbit_shift": {"valence": -6.001, "conduction": -3.749}}, "edges_in_this_cell's_zone": ["0.42 Å⁻¹ from Γ", "0.58 Å⁻¹ from Γ"], "gap_eV": 2.252, "least_direct_gap_eV": 2.351, "vacuum_rise_from_far_to_facing_side_eV": 0.0, "before_relaxing": {"symbols": ["Pd", "Pd", "Se", "Se", "Se", "Se"], "cell": [[5.7498, 0.0, 0.0], [0.0, 5.8793, 0.0], [0.0, 0.0, 15.3986]], "positions": [[0.0, 0.0, 7.6993], [2.8749, 2.93965, 7.6993], [2.242422, -0.67612, 7.0], [-2.242422, 0.67612, 8.3986], [0.632478, 2.26353, 7.0], [-0.632478, -2.26353, 8.3986]]}, "relaxed": {"symbols": ["Pd", "Pd", "Se", "Se", "Se", "Se"], "cell": [[5.646176, 0.0, 0.0], [0.0, 5.847984, 0.0], [0.0, 0.0, 15.520992]], "positions": [[0.0, 0.0, 7.760496], [2.823088, 2.923992, 7.760496], [2.21653, 5.15414, 7.0], [3.429645, 0.693845, 8.520992], [0.606557, 2.230148, 7.0], [5.039618, 3.617837, 8.520992]]}}, "second": {"name": "MoSeTe", "formula": "MoTeSe", "structure_type": "trigonal prisms, like MoS₂", "edges_against_the_facing_vacuum_eV": {"r2SCAN": {"valence": -4.926, "conduction": -3.547}, "HSE06": {"valence": -5.104, "conduction": -3.388}, "HSE06_with_spin_orbit_shift": {"valence": -4.988, "conduction": -3.395}}, "edges_in_this_cell's_zone": ["K", "K"], "gap_eV": 1.592, "least_direct_gap_eV": 1.592, "vacuum_rise_from_far_to_facing_side_eV": -0.82, "before_relaxing": {"symbols": ["Se", "Mo", "Te"], "cell": [[3.3536, 0.0, 0.0], [-1.6768, 2.904303, 0.0], [0.0, 0.0, 17.613473]], "positions": [[-0.0, 1.936202, 7.0], [0.0, 0.0, 8.674731], [-0.0, 1.936202, 10.613473]]}, "relaxed": {"symbols": ["Se", "Mo", "Te"], "cell": [[3.423682, 0.0, 0.0], [-1.711841, 2.964995, 0.0], [0.0, 0.0, 17.458476]], "positions": [[-0.0, 1.976664, 7.0], [-0.0, 0.0, 8.606471], [-0.0, 1.976664, 10.458476]]}}, "alignment": "type II, with electrons in PdSe₂ and holes in MoSeTe, 1.39 eV apart", "barriers_from_first_into_second_eV": {"electron": 0.202, "hole": -0.862}, "stack": {"principal_strains": [[0.0281, -0.0263], [0.0285, -0.0259]], "spacing_A": 3.51, "rigid_binding_meV_per_A2": 16.39, "rise_of_second_sheet_by_the_dipole_eV": -0.152, "before_relaxing": {"symbols": ["Pd", "Pd", "Se", "Se", "Se", "Se", "Pd", "Pd", "Se", "Se", "Se", "Se", "Pd", "Pd", "Se", "Se", "Se", "Se", "Pd", "Pd", "Se", "Se", "Se", "Se", "Se", "Mo", "Te", "Se", "Mo", "Te", "Se", "Mo", "Te", "Se", "Mo", "Te", "Se", "Mo", "Te", "Se", "Mo", "Te", "Se", "Mo", "Te", "Se", "Mo", "Te", "Se", "Mo", "Te", "Se", "Mo", "Te", "Se", "Mo", "Te", "Se", "Mo", "Te", "Se", "Mo", "Te"], "cell": [[12.024484, 0.0, 0.0], [-6.012243, 10.995516, 0.0], [0.0, 0.0, 22.408468]], "positions": [[-0.0, 5.497758, 7.760496], [3.006121, 2.748879, 7.760496], [5.298909, 3.339493, 7.0], [0.713334, 2.158266, 8.520992], [2.292788, 4.907145, 7.0], [3.719455, 0.590614, 8.520992], [6.012242, 5.497758, 7.760496], [9.018363, 2.748879, 7.760496], [-0.713333, 3.339493, 7.0], [6.725576, 2.158266, 8.520992], [8.30503, 4.907145, 7.0], [9.731697, 0.590614, 8.520992], [0.0, 0.0, 7.760496], [-3.006121, 8.246637, 7.760496], [-0.713333, 8.837251, 7.0], [6.725575, 7.656024, 8.520992], [-3.719454, 10.404903, 7.0], [-2.292788, 6.088372, 8.520992], [6.012242, 0.0, 7.760496], [3.006121, 8.246637, 7.760496], [5.298909, 8.837251, 7.0], [0.713333, 7.656024, 8.520992], [2.292788, 10.404903, 7.0], [3.719454, 6.088372, 8.520992], [6.784722, 5.808726, 15.408468], [7.247202, 7.78228, 13.801997], [6.784722, 5.808726, 11.949992], [7.709682, 2.42549, 15.408468], [8.172163, 4.399045, 13.801997], [7.709682, 2.42549, 11.949992], [2.6224, 10.03777, 15.408468], [9.097123, 1.015809, 13.801997], [2.6224, 10.03777, 11.949992], [3.547361, 6.654535, 15.408468], [4.009841, 8.628089, 13.801997], [3.547361, 6.654535, 11.949992], [4.472321, 3.271299, 15.408468], [4.934801, 5.244854, 13.801997], [4.472321, 3.271299, 11.949992], [-0.614961, 10.883579, 15.408468], [5.859762, 1.861618, 13.801997], [-0.614961, 10.883579, 11.949992], [0.31, 7.500344, 15.408468], [0.77248, 9.473898, 13.801997], [0.31, 7.500344, 11.949992], [1.23496, 4.117108, 15.408468], [1.69744, 6.090663, 13.801997], [1.23496, 4.117108, 11.949992], [2.15992, 0.733872, 15.408468], [2.622401, 2.707427, 13.801997], [2.15992, 0.733872, 11.949992], [-2.927362, 8.346152, 15.408468], [-2.464881, 10.319707, 13.801997], [-2.927362, 8.346152, 11.949992], [-2.002401, 4.962917, 15.408468], [-1.539921, 6.936472, 13.801997], [-2.002401, 4.962917, 11.949992], [10.947044, 1.579681, 15.408468], [-0.61496, 3.553236, 13.801997], [10.947044, 1.579681, 11.949992], [5.859761, 9.191961, 15.408468], [0.31, 0.17, 13.801997], [5.859761, 9.191961, 11.949992]]}, "relaxed": {"symbols": ["Pd", "Pd", "Se", "Se", "Se", "Se", "Pd", "Pd", "Se", "Se", "Se", "Se", "Pd", "Pd", "Se", "Se", "Se", "Se", "Pd", "Pd", "Se", "Se", "Se", "Se", "Se", "Mo", "Te", "Se", "Mo", "Te", "Se", "Mo", "Te", "Se", "Mo", "Te", "Se", "Mo", "Te", "Se", "Mo", "Te", "Se", "Mo", "Te", "Se", "Mo", "Te", "Se", "Mo", "Te", "Se", "Mo", "Te", "Se", "Mo", "Te", "Se", "Mo", "Te", "Se", "Mo", "Te"], "cell": [[12.024484, 0.0, 0.0], [-6.012243, 10.995516, 0.0], [0.0, 0.0, 22.532014]], "positions": [[0.004051, 5.494488, 7.807524], [3.007015, 2.749763, 7.81129], [5.273093, 3.313892, 7.014223], [0.73497, 2.18739, 8.576673], [2.265786, 4.920122, 7.005128], [3.742893, 0.556513, 8.561745], [6.014925, 5.488494, 7.806302], [9.021943, 2.754305, 7.81786], [-0.732601, 3.313434, 7.036441], [6.730776, 2.191913, 8.561422], [8.284415, 4.927555, 7.021943], [9.747913, 0.56354, 8.578129], [0.003467, -0.000566, 7.821128], [-3.001272, 8.256472, 7.802017], [-0.737651, 8.821745, 7.0], [6.747478, 7.676748, 8.561881], [-3.743155, 10.436169, 7.027206], [-2.277283, 6.069312, 8.547072], [6.018054, -0.003691, 7.804469], [3.01628, 8.248234, 7.804474], [5.284812, 8.816992, 7.036148], [0.734755, 7.696292, 8.5292], [2.279254, 10.431652, 7.029656], [3.730743, 6.042009, 8.544004], [6.789899, 5.817193, 15.51858], [7.234785, 7.774662, 13.907849], [6.792721, 5.808942, 12.057198], [7.712278, 2.428353, 15.519997], [8.16317, 4.389086, 13.921337], [7.726294, 2.427253, 12.074653], [2.624282, 10.043286, 15.532014], [9.087283, 0.997886, 13.921006], [2.622549, 10.033782, 12.063533], [3.557601, 6.658738, 15.527077], [3.999335, 8.627432, 13.929648], [3.554379, 6.674546, 12.090666], [4.477752, 3.273903, 15.517257], [4.928974, 5.231131, 13.91509], [4.475888, 3.276541, 12.050009], [-0.612429, 10.892862, 15.518182], [5.847698, 1.85244, 13.910041], [-0.604216, 10.886587, 12.058985], [0.309572, 7.503847, 15.528747], [0.76253, 9.465738, 13.924408], [0.311735, 7.497052, 12.094912], [1.244599, 4.11743, 15.527656], [1.687723, 6.075077, 13.931125], [1.242073, 4.130688, 12.060694], [2.168611, 0.740487, 15.519175], [2.612833, 2.700666, 13.911716], [2.154625, 0.741179, 12.065775], [-2.928105, 8.356793, 15.517206], [-2.475105, 10.311431, 13.909282], [-2.922508, 8.352463, 12.054253], [-1.996531, 4.96483, 15.527116], [-1.559367, 6.924361, 13.92431], [-1.990568, 4.956898, 12.078367], [10.950919, 1.584715, 15.526562], [-0.618438, 3.540445, 13.923112], [10.94993, 1.58357, 12.070199], [5.869854, 9.197053, 15.524706], [0.297557, 0.161051, 13.922847], [5.856409, 9.207474, 12.06426]]}}, "notes_on_the_results": {"warnings": ["One barrier is too near zero for this method to settle the type of alignment."]}, "run_times": ["r²SCAN+rVV10 relaxation of a free sheet in VASP, on 6×6 k-points (6 atoms): 1,271 s on 16 vCPUs (Intel Xeon).", "r²SCAN and HSE06 bands of a free sheet in VASP, on 8×8 k-points (6 atoms): 266 s on 16 vCPUs (AMD EPYC).", "r²SCAN bands of a free sheet with spin–orbit coupling in VASP, on 16×16 k-points (6 atoms): 505 s on 16 vCPUs (AMD EPYC).", "r²SCAN+rVV10 relaxation of a free sheet in VASP, on 9×9 k-points (3 atoms): 276 s on 16 vCPUs (Intel Xeon).", "r²SCAN and HSE06 bands of a free sheet in VASP, on 18×18 k-points (3 atoms): 312 s on 16 vCPUs (Intel Xeon).", "r²SCAN bands of a free sheet with spin–orbit coupling in VASP, on 36×36 k-points (3 atoms): 416 s on 16 vCPUs (Intel Xeon).", "r²SCAN+rVV10 search for the stack's spacing in VASP, on 2×2 k-points (63 atoms): 844 s on 60 vCPUs (Intel Xeon).", "r²SCAN+rVV10 relaxation of the stack in VASP, on 2×2 k-points (63 atoms): 1,872 s on 60 vCPUs (AMD EPYC).", "r²SCAN+rVV10 energy and dipole of the stack in VASP, on 2×2 k-points (63 atoms): 774 s on 60 vCPUs (AMD EPYC).", "r²SCAN+rVV10 energy and dipole of the stack's lower sheet in VASP, on 2×2 k-points (24 atoms): 251 s on 60 vCPUs (AMD EPYC).", "r²SCAN+rVV10 energy and dipole of the stack's upper sheet in VASP, on 2×2 k-points (39 atoms): 553 s on 60 vCPUs (AMD EPYC)."]}